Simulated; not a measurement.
{"formula": "BaAl4S7", "space_group": "Pmn2_1", "property": "spontaneous polarisation and its reversal", "method": {"name": "r²SCAN, by the Berry phase along a path from a relaxed non-polar structure, at 0 K", "program": "The DFT code, with our own scripts for that structure, the path, the branch and the barrier", "known_error": "In our tests on 22 ferroelectric phases, the polarisation at 0 K was typically 28% from the one measured at finite temperature and usually too high, by half or more in all five with barriers under 5 meV per atom. At worst it was 6.6 times the measured one in SrBi₂Ta₂O₉ and 3.5 times in Sn₂P₂S₆, or 1.9 and 2.3 times other published values, which we took up only after seeing those misses. No measurement tests the barrier or the field."}, "notes": ["The polarisation is the change from the reference, a non-polar structure halfway to the reversed crystal, on the one branch that the Berry phase follows over 11 points of a path from there to the crystal, which are interpolated and not relaxed. It is the charge that this route carries, and one that moves other atoms, or turns whole molecules, can give another size or the opposite sign.", "The reference was relaxed with its symmetry held, and is given with its own axes, origin and order of sites.", "The shifts of the crystal's sites run from the reference to the crystal, and are measured from the mean of the S atoms.", "The reference is the top of the path. Another route could be easier.", "The ideal field comes from the path's steepest slope of the energy against the polarisation, with the whole crystal turning over at once. Real crystals switch at far lower fields, by moving the walls between domains, if they don't break down first.", "The remaining notes are on the crystal's structure and ground state.", "The gap in r²SCAN is typically 20 to 30% too narrow, by our tests."], "structure": {"cell": {"a": 14.909, "b": 6.253, "c": 5.925}, "sites": [["Ba", "2a", 0, 0.1561, 0], ["Al", "4b", 0.1194, 0.6708, 0.4007], ["Al", "4b", 0.2479, 0.1848, 0.4175], ["S", "2a", 0, 0.8556, 0.515], ["S", "4b", 0.1168, 0.3282, 0.5056], ["S", "4b", 0.1193, 0.694, 0.0231], ["S", "4b", 0.2511, 0.1672, 0.0284]], "relaxed_in": "r²SCAN", "starting_structure": "a measured one from the Crystallography Open Database"}, "values": {"spontaneous_polarisation_μC_per_cm2": 47.6, "switching_barrier_upper_bound_meV_per_atom": 95.7, "polar_well_depth_upper_bound_meV_per_atom": 95.7, "ideal_switching_field_upper_bound_MV_per_cm": 32.6, "its_components_along_the_axes_μC_per_cm2": {"c": -47.6}, "quanta_between_branches_μC_per_cm2": {"c": 17.2}, "shifts_along_the_polarisation_Å": {"Ba": 0.11, "Al1": 0.7, "Al2": 0.6, "S1": 0.02, "S2": 0.08, "S3": -0.03, "S4": -0.06}, "reference_band_gap_eV": 2.77, "reference_energy_above_the_crystal_meV_per_atom": 95.7, "reference_structure": {"space_group": "Pmmn", "origin_choice": 2, "cell": {"a": 5.064, "b": 16.246, "c": 6.476}, "sites": [["Ba", "2a", 0.25, 0.25, 0.1218], ["Al", "4e", 0.25, 0.5124, 0.8198], ["Al", "4e", 0.25, 0.631, 0.3445], ["S", "2b", 0.25, 0.75, 0.168], ["S", "4e", 0.25, 0.1147, 0.6947], ["S", "4e", 0.25, 0.5056, 0.1749], ["S", "4e", 0.25, 0.6403, 0.6917]]}}, "ground_state": {"method": "r²SCAN", "program": "dft", "energy_above_hull_meV_per_atom": 0, "magnetic_order": "none"}, "notes_on_the_results": {"notes": ["The path has a gap at every point that was calculated."]}, "run_times": {"this_property": ["r²SCAN relaxation, 2 runs (24 atoms, 18 k-points): 15 s (2 steps) and 43 s (11 steps) on 16 vCPUs (AMD EPYC).", "r²SCAN single point (24 atoms, 72 k-points): 13 s on 16 vCPUs (AMD EPYC).", "r²SCAN single point with band energies (24 atoms, 18 k-points, bands at 48 k-points): 10 s on 16 vCPUs (AMD EPYC).", "r²SCAN single point with band energies, 2 runs (24 atoms, 18 k-points): 9 s (bands at 7 k-points) and 29 s (bands at 4 k-points) on 4 vCPUs.", "r²SCAN single point with Berry-phase polarisation, 13 runs (24 atoms, 40 k-points): 41 to 61 s each on 4 vCPUs (AMD EPYC), summing to 12 min.", "Together these used 72 vCPU-minutes."]}}